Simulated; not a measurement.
{"defect": "Al in place of In", "passivant": "H", "place": "0.3 Å into the amorphous In₂O₃ from interface 1, amorphous In₂O₃ under amorphous HfO₂", "stack": "amorphous HfO₂ on amorphous In₂O₃", "series": ["H beside Al on the In site of amorphous In₂O₃ in a stack of amorphous HfO₂ on amorphous In₂O₃, by its depth at interface 1, amorphous In₂O₃ under amorphous HfO₂"], "model": "The clean cell has 250 atoms and is 11.0 × 11.0 Å in the plane. It repeats 14 Å of amorphous In₂O₃ and 12 Å of amorphous HfO₂, with no vacuum. The periodic stack has 14 Å of amorphous In₂O₃ and 12 Å of amorphous HfO₂, with two abrupt interfaces and no hydrogen. Both glasses were melted and quenched together, with walls to keep their cations from mixing, on the learned potential NEP89, and then annealed on the learned potential PET-MAD, while a restraint kept the layers from polarising along the normal. This one was chosen from 8 that r²SCAN relaxed, by their energies, gaps, built-in fields and odd coordinations. r²SCAN aged it by keeping whichever of 420 local disturbances lowered it without ordering the glass further, and relaxed its atoms and its period at a fixed area. It is one model of many possible local structures.", "method": "Plane-wave PAW DFT in our DFT code, with waves that fade out about a cutoff of 510 eV and end at 561, the one k-point (¼, ¼, ¼) and 0.01 eV of Gaussian smearing. The meta-GGA r²SCAN and the screened hybrid HSE06 each relaxed all the atoms, at a fixed lattice. The learned potential PET-MAD, which knows no charge, relaxed 90 starts of the bare defect and 84 with the passivant, and proposed their forms. Rough neutral single points, and then the relaxed states' orbitals, suggested which charges could be stable with the Fermi level between about -0.3 and 3.6 eV on HSE06's scale below. No charge past ±4 was tried, nor past ±2 in a cell that differs from the clean one only by an O atom or an added H. r²SCAN relaxed the likeliest forms, and any that were built by rule, with the charge 0 or −1 when bare and +1 or 0 with the passivant. In each charge that the bare defect or the passivated one held, it also relaxed any new form among the lowest two that another learned potential found from those forms and 32 or more distortions. For the bare and the passivated defect that search had two rounds, whose starts and forms are counted together, repeats included. The second had more and other distortions, and handed up to twice as many forms to r²SCAN. HSE06 relaxed the lowest of them, and further starts. Each charge's lowest state was then solved again with a free spin and a search for lower electronic states. A charge counts only if it stays at the defect, and its periodic images are removed by this study's own solution of Komsa and Pasquarello's model for layered dielectrics. The single points are only of the charges that HSE06 holds. So small a cell can't show a shallow level. A layer's band edges are calculated apart, in the same functional on a k-mesh, and lined up by the potential at its inner atoms. They are the bulk material's, and lack a thin layer's confinement, though a monolayer's are those of the lone sheet. A crystal's have r²SCAN's shift from spin–orbit coupling, which nothing else has, and a glass's lie in the tails of its bands. No energy has vibrations or temperature.", "known_errors": "Against 10 measured activation energies of H₂'s reaction with dangling bonds and of the H's loss, with zero-point terms, HSE06 was 0.35 eV off on average (16% of their size). That missed our marks, but beat predicting no change between like cases. The others' mean misses were: HISS 0.36 eV (17%), r²SCAN 0.39 eV (18%). At the Si and Ge of a channel, its barriers counted from H₂ in the gas were on average 0.33 eV too low (21%), and its energies to free an H atom 0.48 eV too high (18%). Some of the measured barriers count from H₂ dissolved in the oxide, which could move that first error by 0.1 eV (6%) either way. Those are all in Si, SiGe, SiC or SiO₂, and no other material's, passivant's or step's energy was checked. r²SCAN's anharmonic X–H stretches were on average 2.6% from 12 measured ones, some of them on free surfaces. That failed our check, as it did no better between like cases than predicting no change. Against 10 measured levels of dangling bonds at Si and SiC under SiO₂, HSE06 was 0.58 eV off on average (28% of the gap). That failed our check, as it did no better between like cases than predicting no change. On Si its +1/0 levels were on average 0.31 eV too low (28%), and its 0/−1 levels 0.13 eV too high (12%). On SiC those of a C adatom over a second-layer C, which may not be the measured centre, were 2.01 eV too high (62%). Against 46 measured levels of main-group defects in bulk crystals, placed in the middle of such stacks' channels, HSE06 gave a value for 43, and was 0.13 eV off on average (7% of the gap). That missed our marks, but beat predicting no change between like cases. Against 24 measured levels of transition metals placed likewise, HSE06 was 0.18 eV off on average (13% of the gap). That passed our check. Against 9 measured levels in insulators, which are less surely assigned, HSE06 gave a value for 7, and was 0.54 eV off on average (8% of the insulator's calculated gap), mostly too low. That missed our marks, but beat predicting no change between like cases. Against 36 measured valence offsets at insulators, HSE06 was 0.73 eV off on average (36% of their size), mostly too low. That missed our marks, but beat predicting no change between like cases. HSE06's isotropic hyperfine couplings were a median of 22% from 9 measured ones. That missed our marks, but beat predicting no change between like cases. A 4×4 k-mesh moved r²SCAN's formation energies of seven defects by up to 0.03 eV (about 1%) in a stack on Si that is 12 Å wide, and a Si vacancy's by 0.18 eV (about 5%) in one of 11 Å. The search for forms had one round unless the method says two, and it can miss a lower one, above all in a glass. After one round, a harder search put some charge over 0.1 eV lower in r²SCAN in 18 of 70 random defects, by 0.55 eV on average (19% of those formation energies) and up to 1.3. After two, a third round did so in 8 of 50 others, by 0.47 eV on average (23% of those formation energies) and up to 1.0. A state with fewer than two unpaired electrons had our DFT code's light search for lower electronic states, and its standard one lowered none of 180 such states. In 139 defects, VASP's r²SCAN levels on the same structures differed by 0.02 eV on average (0.8% of the first layer's HSE06 gap). In 73 cases drawn at random, a wider search from another seed found a passivated form over 0.1 eV lower in r²SCAN for 21, by up to 3.44 eV (74% of its binding energy). In 69 cases, VASP's r²SCAN binding energy on the same structures differed by 0.03 eV on average (0.5%).", "notes": ["The lone interstitial: In HSE06's charge +1 it brings the new bonds In13–O174 and O226–H251.", "Bare: None of the other charges that were tried gave HSE06 a deep level in that range. This cell can't show a shallow level.", "With the passivant: Other charges were tried only in r²SCAN, which gave none that HSE06 took up. This cell can't show a shallow level.", "With the passivant: The defect may have further levels in its own layer's wider gap, since a charge whose orbital lies in the bands of amorphous In₂O₃ can't be kept on it here.", "With the passivant: In charge +1 it lies 1.0 Å into the amorphous HfO₂ from interface 1, amorphous In₂O₃ under amorphous HfO₂."], "conventions": "Edges, levels and orbitals count from each functional's own valence edge of amorphous In₂O₃, where that layer comes nearest to the bare defect, though a lone interstitial inside that layer counts from the edge at its own place. A built-in field makes that edge vary with depth, which moves any energy that changes the charge. A binding energy is what it takes to remove the passivant, and a reaction energy is negative where passivation gives energy off. An energy at an edge or at mid-gap has the Fermi level there in amorphous In₂O₃, and each defect in its lowest held charge. Atoms keep their numbers in the clean stack, added ones follow those, and z runs across the layers. Each near atom is at its periodic image nearest the defect, so a bond may cross the cell's edge. An IAO charge is an atom's charge in our DFT code's intrinsic atomic orbitals.", "band_edges_eV": {"HSE06": {"amorphous In₂O₃": {"valence": 0.0, "conduction": 2.04}, "amorphous HfO₂": {"valence": -0.29, "conduction": 5.26}}, "HISS": {"amorphous In₂O₃": {"valence": 0.0, "conduction": 2.96}, "amorphous HfO₂": {"valence": -0.32, "conduction": 6.04}}, "TASK": {"amorphous In₂O₃": {"valence": 0.0, "conduction": 2.02}, "amorphous HfO₂": {"valence": -0.29, "conduction": 5.02}}, "r²SCAN": {"amorphous In₂O₃": {"valence": 0.0, "conduction": 1.12}, "amorphous HfO₂": {"valence": -0.29, "conduction": 4.15}}}, "binding_energy_eV": {"against a free H atom": {"at the valence edge": {"HSE06": 5.44, "HISS": 6.11, "r²SCAN": 4.6}, "at mid-gap": {"HSE06": 4.42, "HISS": 4.63, "r²SCAN": 4.03}, "at the conduction edge": {"HSE06": 3.4, "HISS": 3.15, "r²SCAN": 3.47}}, "against interstitial H, as found at one place 4.9 Å into the amorphous In₂O₃": {"at the valence edge, where HSE06 gives that the charge +1": {"HSE06": -0.43, "r²SCAN": -0.5}, "at mid-gap, where HSE06 gives that the charge +1": {"HSE06": -0.43, "r²SCAN": -0.5}, "at the conduction edge, where HSE06 gives that the charge +1": {"HSE06": -0.43, "r²SCAN": -0.5}}}, "reaction_energy_at_mid-gap_eV": {"exchanging atoms with H₂ molecules": {"HSE06": -2.16, "HISS": -2.36, "r²SCAN": -1.7}}, "effect on the gap of amorphous In₂O₃": {"bare, it is neutral across the gap; with the passivant, it has the charge +1 across the gap, as a fixed charge or an ionised donor": ["HSE06", "HISS", "r²SCAN"]}, "lowest_held_charges_as_the_Fermi_level_rises_through_that_gap": {"bare": {"HSE06": ["0"], "HISS": ["0"], "TASK": ["0"], "r²SCAN": ["0"]}, "passivated": {"HSE06": ["+1"], "HISS": ["+1"], "r²SCAN": ["+1"]}}, "charge_transition_levels_eV": {"bare": "No deep level was found.", "passivated": "No deep level was found."}, "agreement_of_the_functionals": {"spread_of_the_binding_energy_at_mid-gap": "0.60 eV, or 14% of HSE06's binding energy", "all_give_the_reaction_with_the_elements_one_sign": true, "all_give_one_effect_on_the_gap": true}, "bare_at_mid-gap_in_HSE06": [{"charge": "0", "net_spin_moment_mu_B": 0, "atoms": [{"atom": "Al251", "bonds_angstrom": {"O185": 1.851, "O84": 1.853, "O60": 1.865, "O56": 1.875, "O174": 1.876}, "iao_charge": 1.21}, {"atom": "In3", "bonds_angstrom": {"O220": 2.034, "O217": 2.048, "O237": 2.054, "O120": 2.11}, "bond_angles_degrees": [89.7, 97.1, 100.4, 117.2, 125.2, 125.5], "iao_charge": 1.25, "iao_charge_in_the_clean_stack": 1.24}, {"atom": "O185", "bonds_angstrom": {"Al251": 1.851, "Hf147": 2.145, "In47": 2.232}, "bond_angles_degrees": [96.2, 97.7, 100.9], "iao_charge": -0.84, "iao_charge_in_the_clean_stack": -0.82}], "new_bonds_angstrom": {"O56–Al251": 1.87, "O60–Al251": 1.87, "O84–Al251": 1.85, "O174–Al251": 1.88, "O185–Al251": 1.85}, "broken_bonds_angstrom": {"In3–O185": 2.75}, "largest_move_of_a_host_atom_angstrom": {"within 5 Å": 0.31, "beyond": 0.26}, "included_correction_for_periodic_images_eV": 0.0}], "passivated_in_HSE06": [{"charge": "+1", "net_spin_moment_mu_B": 0, "atoms": [{"atom": "Al251", "bonds_angstrom": {"O84": 1.842, "O56": 1.843, "O174": 1.87, "O185": 1.883, "O60": 1.912}, "iao_charge": 1.22}, {"atom": "H252", "bonds_angstrom": {"O190": 1.048, "O129": 1.369}, "bond_angles_degrees": [170.4], "iao_charge": 0.35}, {"atom": "In24", "bonds_angstrom": {"O107": 2.066, "O202": 2.079, "O84": 2.133, "O68": 2.218, "O61": 2.328}, "iao_charge": 1.23, "iao_charge_in_the_clean_stack": 1.22}, {"atom": "O174", "bonds_angstrom": {"Al251": 1.87, "Hf166": 2.083, "Hf147": 2.171}, "bond_angles_degrees": [98.6, 117.1, 124.8], "iao_charge": -0.84, "iao_charge_in_the_clean_stack": -0.8}, {"atom": "O129", "bonds_angstrom": {"H252": 1.369, "Hf169": 2.064, "Hf131": 2.141, "Hf166": 2.194}, "bond_angles_degrees": [94.3, 104.3, 104.8, 111.6, 118.7, 123.7], "iao_charge": -0.78, "iao_charge_in_the_clean_stack": -0.78}, {"atom": "Hf147", "bonds_angstrom": {"O203": 1.974, "O102": 2.068, "O201": 2.132, "O190": 2.151, "O174": 2.171, "O185": 2.172}, "iao_charge": 1.64, "iao_charge_in_the_clean_stack": 1.64}], "new_bonds_angstrom": {"O56–Al251": 1.84, "O60–Al251": 1.91, "O84–Al251": 1.84, "O129–H252": 1.37, "O174–Al251": 1.87, "O185–Al251": 1.88, "O190–H252": 1.05}, "broken_bonds_angstrom": {"In24–O174": 2.85, "O129–Hf147": 3.21}, "largest_move_of_a_host_atom_angstrom": {"within 5 Å": 0.65, "beyond": 0.32}, "included_correction_for_periodic_images_eV": 0.03, "near_atoms_angstrom": {"Al251": [-0.61, 0.6, -1.32], "H252": [0.61, -0.6, 1.32], "O56": [0.73, 1.37, -0.3], "O174": [-1.57, -0.58, -0.24], "O190": [1.32, -1.1, 0.73], "O185": [0.43, -0.88, -1.84], "O129": [-0.39, -0.16, 2.14], "Hf147": [-0.19, -2.26, -0.28], "In31": [2.53, 0.44, -0.4], "Hf166": [-2.45, 0.2, 1.48], "O60": [-1.34, 2.36, -1.18], "Hf131": [0.46, 1.79, 2.39], "O84": [-1.62, 0.28, -2.82], "O218": [2.01, 0.47, 2.76], "O203": [1.38, -3.38, -0.67], "Hf149": [2.76, -1.41, 2.3], "In47": [-0.92, -1.69, -3.36], "O201": [-1.32, -3.52, 1.02], "O68": [-3.68, 1.31, -0.01], "O102": [-1.08, -3.33, -1.8], "O93": [1.07, -2.45, 2.99], "Hf169": [-0.59, -1.37, 3.81], "In24": [-3.59, 0.37, -2.01], "O202": [-4.0, 2.29, -2.7], "O107": [-4.85, -1.27, -1.98], "O61": [-3.85, 0.03, -4.3]}}], "hydrogen's_vibrations_in_r²SCAN": {"charge": "+1", "harmonic_modes_of_its_H_with_all_other_atoms_held_per_cm": [1143, 1369, 1903], "their_zero_point_energy_eV": {"H": 0.274, "D": 0.194}}, "higher_forms_with_the_passivant": {"charge +1": {"HSE06": [{"eV_higher": 0.21, "net_spin_moment_mu_B": 0, "new_bonds_angstrom": {"In34–O64": 2.38, "O56–Al251": 1.86, "O60–Al251": 1.87, "O84–Al251": 1.85, "O174–Al251": 1.86, "O185–Al251": 1.88, "O217–H252": 0.97}, "broken_bonds_angstrom": {"In34–O86": 3.0, "In34–O217": 3.01}}], "r²SCAN": [{"eV_higher": 0.07, "net_spin_moment_mu_B": 0, "new_bonds_angstrom": {"In34–O64": 2.43, "O56–Al251": 1.86, "O60–Al251": 1.87, "O84–Al251": 1.85, "O174–Al251": 1.87, "O185–Al251": 1.89, "O217–H252": 0.97}, "broken_bonds_angstrom": {"In34–O86": 2.88, "In34–O217": 2.8}}, {"eV_higher": 0.19, "net_spin_moment_mu_B": 0, "new_bonds_angstrom": {"O56–Al251": 1.87, "O60–Al251": 1.88, "O84–Al251": 1.85, "O90–H252": 0.98, "O174–Al251": 1.86, "O185–Al251": 1.87}, "broken_bonds_angstrom": {"In3–O185": 2.65}}, {"eV_higher": 0.23, "net_spin_moment_mu_B": 0, "new_bonds_angstrom": {"In31–O185": 2.32, "O56–Al251": 1.89, "O60–Al251": 1.81, "O84–Al251": 1.89, "O174–Al251": 1.82, "O185–Al251": 1.89, "O185–H252": 0.98}, "broken_bonds_angstrom": {"In24–O174": 2.83, "In47–O185": 2.64, "O129–Hf131": 3.05, "Hf147–O185": 3.46, "Hf169–O183": 2.91}}, {"eV_higher": 0.34, "net_spin_moment_mu_B": 0, "new_bonds_angstrom": {"O56–Al251": 1.89, "O60–Al251": 1.87, "O84–Al251": 1.85, "O174–Al251": 1.87, "O177–H252": 0.98, "O185–Al251": 1.85}, "broken_bonds_angstrom": {"In3–O185": 2.8}}, {"eV_higher": 0.44, "net_spin_moment_mu_B": 0, "new_bonds_angstrom": {"O56–Al251": 1.83, "O60–Al251": 1.85, "O84–Al251": 1.83, "O174–Al251": 1.87, "O185–Al251": 1.94, "O185–H252": 0.98}, "broken_bonds_angstrom": {"In3–O185": 3.09}}, {"eV_higher": 0.54, "net_spin_moment_mu_B": 0, "new_bonds_angstrom": {"In8–O64": 2.42, "O56–Al251": 1.88, "O60–Al251": 1.87, "O84–Al251": 1.88, "O115–H252": 0.97, "O174–Al251": 1.87, "O185–Al251": 1.87}, "broken_bonds_angstrom": {"In1–O115": 3.17, "In8–O239": 2.87}}, {"eV_higher": 0.65, "net_spin_moment_mu_B": 0, "new_bonds_angstrom": {"In38–O126": 2.23, "O56–Al251": 1.89, "O60–Al251": 1.89, "O84–Al251": 1.85, "O90–Al251": 1.97, "O185–Al251": 1.87, "O217–H252": 0.98}, "broken_bonds_angstrom": {"In34–O217": 2.55, "In38–O90": 2.54}}]}}, "charges_tried_and_not_held_with_the_passivant": {"r²SCAN": {"0": "an electron lay in the stack's own empty states, wholly or in part"}}, "run_times": ["r²SCAN relaxation in our DFT code, 54 runs (250 to 251 atoms): 114 to 1,061 s each on 16 vCPUs (AMD EPYC, Intel Xeon).", "search of the defect's forms with the learned potential PET-MAD, 6 runs (250 to 251 atoms): 270 to 703 s each on 16 vCPUs (AMD EPYC, Intel Xeon).", "r²SCAN single point with a search for lower states in our DFT code, 6 runs (250 to 251 atoms): 163 to 443 s each on 32 vCPUs (AMD EPYC, AMD EPYC 9755, Intel Xeon).", "r²SCAN rough single points on the proposed forms in our DFT code, 20 runs (250 to 251 atoms): 106 to 282 s each on 16 vCPUs (AMD EPYC, Intel Xeon).", "relaxations with a learned potential, and not DFT, 9 runs (250 to 251 atoms): 9 to 20 s each on one shared H100.", "HSE06 relaxation in our DFT code, 4 runs (250 to 251 atoms): 23 to 82 s each on one H200.", "HSE06 single point with a search for lower states in our DFT code, 3 runs (250 to 251 atoms): 55 to 67 s each on one H200.", "HSE06 relaxation in our DFT code, 3 runs (250 to 251 atoms): 392 to 694 s each on 32 vCPUs (AMD EPYC).", "HSE06 single point with a search for lower states in our DFT code, 2 runs (250 to 251 atoms): 61 s each on one H100.", "HISS single point with a search for lower states in our DFT code, 2 runs (250 to 251 atoms): 89 to 91 s each on one H100.", "HISS single point with a search for lower states in our DFT code (250 atoms): 83 s on one H200.", "TASK single point with a search for lower states in our DFT code (250 atoms): 24 s on one H100.", "TASK single point with a search for lower states in our DFT code (250 atoms): 154 s on 32 vCPUs (AMD EPYC).", "r²SCAN relaxation in our DFT code, 2 runs (250 atoms): 18 to 24 s each on one H100.", "HSE06 relaxation in our DFT code, 2 runs (251 atoms): 31 to 36 s each on one H100.", "r²SCAN displacements of hydrogen in our DFT code (251 atoms): 193 s on 16 vCPUs (AMD EPYC)."]}